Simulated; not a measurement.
{"formula": "Mg2CoIn", "space_group": "Cmcm", "property": "orbital make-up of the electronic states", "method": {"name": "r²SCAN, with Löwdin's projections of the states", "program": "our DFT code", "known_error": "In our tests on 61 crystals, our DFT code and VASP agreed within 0.05 eV on a centre and 1 point on a share nine times in ten, but another choice of orbitals often changes a share by 10 to 60% of itself, and typically moves a centre by 0.1 eV, or by 0.3 for an early metal's d and 0.7 for a metal's p."}, "notes": ["Our DFT code projects the states on free atoms' orbitals, made orthogonal by Löwdin's method, and our own script averages over energy, so counts and shares are approximate.", "A shell's centre is the mean energy of the middle 80% of its filled states, over all its element's atoms, and its marks are the means around their 10% and 90% points. Its count includes its share of the bonds, so a formally empty shell has one too.", "Energies are from the Fermi level, and states are counted down to −12 eV, or −17 for In 5s and In 5p. A shell may have gaps between its marks, so its centre is a mean and needn't be a level. Weight in a distant band can pull a mark far out, and the centre too.", "Densities of states are of both spins, and are converged to about 5%, except beside narrow peaks and in dips. Those at the Fermi level are averaged over about 0.1 eV, so beside a steep edge they take in its tail.", "The rest of the states lies in shells that aren't named, such as most elements' outer s, or in no orbital, as between the atoms. Most metals' empty p shells aren't projected on, so their neighbours' counts and shares take in part of that weight.", "These states are calculated without spin–orbit coupling, which would split In 5p.", "The remaining notes are on the crystal's structure and ground state.", "r²SCAN puts the magnetic metals Cr, Fe and Co too low in energy beside many of their compounds, so one that has been made can seem unstable, most of all where that element is among its competing phases.", "r²SCAN can give a metal moments that are too large, or that the real one lacks, and can choose the wrong order."], "caution": "The crystal's structure or ground state is in some doubt; see the notes after the results.", "values": {"filled_shells": {"Co 3d": {"electrons_per_atom": 7.9, "centre_eV": -2.15, "lower_mark_eV": -3.4, "upper_mark_eV": -0.9}, "In 5s": {"electrons_per_atom": 1.5, "centre_eV": -5.87, "lower_mark_eV": -7.8, "upper_mark_eV": -2.3}, "In 5p": {"electrons_per_atom": 3.2, "centre_eV": -2.62, "lower_mark_eV": -5.3, "upper_mark_eV": -0.5}}, "states_at_the_fermi_level_per_eV_per_atom": 0.43, "mean_states_per_eV_per_atom_in_ranges_from_the_fermi_level": {"−1.5 to 0 eV": 0.73, "−0.3 to 0 eV": 0.46, "0 to 0.3 eV": 0.47, "0 to 1.5 eV": 0.41}, "shares_at_the_fermi_level_percent": {"Co 3d": 44, "In 5p": 26, "In 5s": 2, "the rest": 29}, "states_at_the_fermi_level_per_eV_per_atom_of_its_element": {"Co 3d": 0.76, "In 5s": 0.029, "In 5p": 0.44}}, "structure": {"cell": {"a": 4.416, "b": 8.103, "c": 8.586}, "sites": [["Mg", "8f", 0, 0.1653, 0.077], ["Co", "4c", 0, 0.8178, 0.25], ["In", "4c", 0, 0.4934, 0.25]], "relaxed_in": "r²SCAN", "starting_structure": "a guess, made by putting other elements into a known structure and scaling its cell"}, "ground_state": {"method": "r²SCAN", "program": "our DFT code", "energy_above_hull_meV_per_atom": 153, "magnetic_order": "ferromagnetic", "kind_of_order_is_decided_in_this_method": false}, "notes_on_the_results": {"notes": ["Within 1.5 eV of the Fermi level the density of states, per eV and atom and averaged over about 0.1 eV, is highest (1.32) at −1.30 eV. Within 1.5 eV of the Fermi level it is lowest (0.26) at +1.00 eV.", "The remaining notes are on the crystal's structure and ground state.", "The crystal's relaxation began in space group P6_3/mmc with 8 atoms in the primitive cell, and didn't keep that symmetry.", "The magnetic order is undecided, since an order that lay near or below parallel spins in rougher runs has no final run on this structure."]}, "run_times": {"this_property": ["Our DFT code, r²SCAN single point with density of states, with its SCF unconverged (32 atoms, 80 k-points, 8×8×8 k-mesh for the density of states, spin-polarised): 10 min on 16 vCPUs (AMD EPYC).", "Our DFT code, r²SCAN single point with density of states (32 atoms, 80 k-points, 8×8×8 k-mesh for the density of states, spin-polarised): 7.7 min on 32 vCPUs (AMD EPYC).", "Together these used 6.8 vCPU-hours."]}}